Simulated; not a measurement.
{"formula": "PbHS", "space_group": "P2_1/c", "property": "band gap", "method": {"name": "HSE06, without phonons or spin–orbit coupling, but for the values that name the coupling", "program": "dft", "known_error": "In our tests on 56 compounds of Tl, Pb or Bi, HSE06 without spin–orbit coupling missed the measured gap by 0.5 eV on average, and was usually too wide."}, "notes": ["HSE06's band edges were sought on its k-mesh, at points where the ground state's bands lie at or near their edges, and where its own levels pointed to a narrower gap. So a place that symmetry doesn't fix is usually taken from those bands, and is only rough.", "The change that spin–orbit coupling makes to the gap is from HSE06 made self-consistent with it.", "In our tests on 16 gaps under 4 eV, HSE06 with the coupling was 0.2 eV narrower than measured on average, and it can be 1 eV narrower in an ionic crystal.", "Coordinates of k are in the reciprocal axes of the conventional cell."], "values": {"band_gap_eV": 2.39, "gap_type": "indirect", "valence_top_at": "near k = (0.31, 0, −0.19)", "conduction_bottom_at": "near k = (0.43, 0.41, −0.01)", "least_direct_gap_eV": 2.42, "least_direct_gap_at": "near k = (0.43, 0.41, −0.01)", "band_gap_with_spin_orbit_eV": 1.96, "gap_type_with_spin_orbit": "indirect, but nearly direct", "least_direct_gap_with_spin_orbit_eV": 1.99}, "structure": {"cell": {"a": 8.437, "b": 4.171, "c": 8.358, "beta": 104.63}, "sites": [["Pb", "4e", 0.1813, 0.2508, 0.1711], ["H", "4e", 0.4611, 0.5484, 0.9907], ["S", "4e", 0.1442, 0.7489, 0.4118]], "relaxed_in": "r²SCAN+rVV10", "starting_structure": "a calculated one from the Alexandria database"}, "ground_state": {"method": "r²SCAN+rVV10", "program": "dft", "energy_above_hull_meV_per_atom": 63, "band_gap_eV": 2.07, "band_gap_with_spin_orbit_eV": 1.64, "magnetic_order": "none"}, "run_times": {"this_property": ["HSE06 single point with band energies, 2 runs (12 atoms): 12 s (12 k-points, bands at 3 k-points) and 39 s (48 k-points, bands at 9 k-points) on 16 vCPUs (Intel Xeon).", "HSE06+SOC single point with band energies (12 atoms, 12 k-points, bands at 3 k-points): 59 s on 16 vCPUs (Intel Xeon).", "Together these used 29 vCPU-minutes."]}}